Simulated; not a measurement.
{"material": "amorphous Si₇₄Mg₂₆ oxynitride with 16% N", "family": "silicate glasses and oxynitrides", "design": {"base": "Si", "second": "Mg", "second_percent": 26, "third": null, "third_percent": 0, "fourth": null, "fourth_percent": 0, "nitrogen": 16}, "nominal_atomic_percent": {"Mg": 9.96, "N": 9.87, "O": 51.83, "Si": 28.34}, "method": "One cell of this glass, which learned potentials quenched from the melt and DFT then relaxed. One cell's values scatter about the glass's. Springs kept the hot anions from pairing. So fast a quench leaves more disorder than a real glass has, and the composition may really crystallise or unmix. VASP then calculated the cells in r²SCAN+rVV10 at one k-point, without spin. A cell counts as relaxed if no force is over 0.15 eV/Å. A learned potential proposes how the ions follow a strain or a field, and directions in which it slides are pinned. That can leave one cell's modulus a fifth too high. The moduli are Voigt's averages, an upper bound. Neighbours are counted within 1.32 times the cation's usual distance to its three nearest anions, and their means are over the cations. The mean bond length averages each kind of bond's median. The formation energy is from the elements' crystals and molecules, whose runs had their own cutoff and k-meshes, with no correction. The electrons' responses are plain r²SCAN's. The spectrum is of independent electrons on a finer mesh, with the empty bands raised by HSE06's shift. Tauc's line is fitted where α is 30,000 to 200,000 per cm, and no gap is given where it ends well below the cells' lowest transitions. The index is at 633 nm, from ε∞ in a finite field, with that spectrum's dispersion.", "check_against_measurements": {"summary": "Against measurements on dense films and bulk glasses of oxides and oxynitrides, this method's mean error, and its root-mean-square error in a change, were: density 1% low and 5% (45 cases); Young's modulus 18% low and 21% (29 cases); index 1% high and 3% (34 cases); dielectric constant κ 3% low and 37% (76 cases); Tauc gap 13% low and 23% (31 cases, and 1 with no value). Over amorphous materials of all sorts, they were 1% high and 2% for 50 bond lengths, and 1% high and 13% for 53 coordination numbers. No formation energy or thermal conductivity was compared.", "properties": {"density": {"bar": "met", "least_change_taken_as_resolved": "12%"}, "Young's modulus": {"bar": "missed, with an error in a change of 21% (23% among films), against a bar of 11% and 64% for predicting no change", "least_change_taken_as_resolved": "26%"}, "refractive index": {"bar": "missed, with an error in a change of 4.1% among films, against a bar of 3.5% and 19% for predicting no change", "least_change_taken_as_resolved": "7%"}, "dielectric constant κ": {"bar": "missed, with an error in a change of 37% (45% among films), against a bar of 15% and 90% for predicting no change", "least_change_taken_as_resolved": "57%"}, "Tauc gap": {"bar": "missed, with an error in a change of 23%, against a bar of 9% and 39% for predicting no change", "least_change_taken_as_resolved": "26%"}, "mean bond length": {"bar": "missed, with an error in a change of 2.7% among films, against a bar of 2% and 22% for predicting no change", "least_change_taken_as_resolved": "4%"}, "mean coordination number": {"bar": "missed, with an error in a change of 13% (15% among films), against a bar of 10% and 69% for predicting no change", "least_change_taken_as_resolved": "17%"}}}, "atoms_in_the_cell": {"Mg": 10, "N": 10, "O": 53, "Si": 29}, "density_g_per_cm3": 2.782, "youngs_modulus_gpa": 108.485, "mean_coordination": 4.128, "mean_bond_length_angstrom": 1.76, "formation_energy_ev_per_atom": -2.641, "bulk_modulus_gpa": 82.191, "shear_modulus_gpa": 42.377, "failures": [], "structure_from_the_learned_potential": {"cubic_cell_side_angstrom": 10.702, "positions_angstrom": {"Mg": [[0.154, 2.413, 4.969], [4.203, 9.129, 7.737], [9.932, 4.002, 0.253], [9.771, 8.777, 7.671], [1.288, 10.29, 7.09], [3.791, 7.459, 4.809], [2.705, 9.925, 10.654], [7.377, 2.39, 0.181], [9.394, 3.134, 7.888], [2.176, 1.408, 9.021]], "N": [[4.83, 1.081, 4.596], [2.392, 7.598, 3.236], [7.266, 2.54, 3.849], [7.38, 7.149, 3.135], [1.234, 8.879, 1.335], [8.888, 7.095, 8.153], [5.926, 0.807, 7.655], [2.011, 1.395, 5.441], [4.973, 5.913, 4.088], [0.525, 4.244, 4.172]], "O": [[3.597, 2.107, 7.388], [2.495, 3.543, 9.339], [0.986, 8.335, 7.454], [5.912, 1.361, 1.867], [4.427, 5.09, 10.245], [8.615, 3.177, 1.543], [0.285, 0.781, 8.45], [0.396, 9.703, 3.735], [6.271, 9.023, 8.439], [5.217, 6.786, 1.486], [4.401, 10.052, 0.791], [2.746, 6.867, 0.462], [9.117, 2.463, 6.077], [0.767, 5.868, 1.823], [1.444, 3.468, 7.013], [7.858, 6.442, 5.746], [2.818, 10.268, 8.613], [3.42, 7.592, 6.817], [10.127, 9.98, 6.152], [0.972, 3.284, 1.597], [8.488, 9.292, 4.09], [10.021, 6.793, 4.355], [5.031, 9.512, 5.986], [7.284, 0.487, 5.499], [10.102, 5.236, 6.456], [8.944, 2.066, 9.604], [6.889, 3.935, 9.897], [7.492, 7.615, 10.313], [10.049, 10.673, 0.145], [8.52, 10.399, 8.612], [2.924, 10.007, 3.806], [6.763, 9.613, 1.992], [9.324, 5.752, 10.678], [6.619, 4.732, 2.179], [8.052, 4.552, 7.649], [9.533, 0.977, 4.183], [5.655, 3.668, 7.576], [0.005, 3.981, 9.083], [6.654, 0.324, 10.344], [1.828, 5.887, 8.236], [2.597, 1.609, 2.858], [10.121, 8.255, 10.052], [1.576, 6.359, 5.666], [6.234, 6.172, 8.369], [3.471, 3.901, 5.372], [2.813, 4.773, 2.911], [1.973, 1.104, 0.263], [4.735, 2.365, 9.637], [4.792, 7.649, 9.799], [4.79, 3.289, 3.237], [9.205, 8.707, 1.724], [8.581, 4.812, 3.794], [3.491, 3.109, 1.001]], "Si": [[5.716, 0.225, 5.865], [6.862, 10.533, 8.762], [1.744, 9.122, 3.09], [0.245, 5.623, 5.091], [4.295, 6.568, 0.21], [9.69, 0.654, 9.412], [9.806, 10.081, 4.596], [1.387, 4.359, 8.413], [5.082, 2.233, 8.044], [2.685, 2.766, 6.194], [5.829, 10.59, 1.095], [4.042, 4.524, 3.951], [6.65, 4.596, 8.504], [6.327, 7.549, 9.216], [3.857, 3.604, 10.254], [1.785, 7.156, 1.742], [7.906, 8.702, 2.683], [3.095, 0.859, 4.219], [8.232, 1.697, 4.969], [9.009, 7.018, 9.839], [1.23, 4.546, 2.701], [8.441, 6.367, 4.231], [5.701, 2.009, 3.41], [10.338, 9.155, 0.69], [8.72, 5.928, 7.023], [7.821, 3.823, 2.785], [2.229, 2.187, 1.41], [6.0, 6.142, 2.764], [1.919, 7.082, 7.099]]}}, "structure_relaxed_by_dft": {"cubic_cell_side_angstrom": 10.689, "positions_angstrom": {"Mg": [[0.161, 2.4, 4.969], [4.198, 9.097, 7.74], [9.923, 4.009, 0.257], [9.753, 8.776, 7.667], [1.291, 10.276, 7.078], [3.791, 7.451, 4.809], [2.705, 9.907, 10.629], [7.374, 2.39, 0.175], [9.385, 3.132, 7.879], [2.187, 1.397, 9.008]], "N": [[4.823, 1.083, 4.6], [2.389, 7.58, 3.233], [7.258, 2.541, 3.843], [7.373, 7.142, 3.117], [1.237, 8.87, 1.333], [8.857, 7.092, 8.146], [5.941, 0.817, 7.65], [2.006, 1.385, 5.441], [4.965, 5.907, 4.077], [0.516, 4.231, 4.167]], "O": [[3.593, 2.091, 7.382], [2.501, 3.536, 9.331], [0.976, 8.323, 7.436], [5.894, 1.363, 1.864], [4.43, 5.086, 10.23], [8.606, 3.172, 1.53], [0.296, 0.777, 8.445], [0.413, 9.706, 3.737], [6.271, 9.018, 8.423], [5.205, 6.791, 1.479], [4.396, 10.032, 0.78], [2.733, 6.844, 0.455], [9.114, 2.457, 6.071], [0.753, 5.854, 1.815], [1.438, 3.458, 7.013], [7.839, 6.437, 5.733], [2.817, 10.243, 8.599], [3.417, 7.577, 6.807], [10.116, 9.978, 6.149], [0.968, 3.275, 1.585], [8.489, 9.273, 4.084], [10.009, 6.787, 4.352], [5.029, 9.5, 5.996], [7.279, 0.481, 5.479], [10.085, 5.232, 6.456], [8.921, 2.062, 9.577], [6.865, 3.926, 9.883], [7.478, 7.62, 10.312], [10.033, 10.675, 0.162], [8.522, 10.373, 8.606], [2.937, 9.987, 3.803], [6.757, 9.615, 2.001], [9.303, 5.757, 10.678], [6.606, 4.727, 2.164], [8.037, 4.543, 7.639], [9.528, 0.98, 4.167], [5.63, 3.671, 7.562], [0.003, 3.977, 9.084], [6.658, 0.322, 10.336], [1.829, 5.88, 8.234], [2.579, 1.602, 2.86], [10.112, 8.26, 10.031], [1.575, 6.338, 5.661], [6.216, 6.169, 8.356], [3.465, 3.893, 5.37], [2.8, 4.767, 2.909], [1.98, 1.094, 0.258], [4.728, 2.348, 9.632], [4.78, 7.649, 9.772], [4.777, 3.288, 3.231], [9.199, 8.693, 1.718], [8.57, 4.807, 3.783], [3.49, 3.105, 1.008]], "Si": [[5.713, 0.227, 5.862], [6.864, 10.522, 8.75], [1.751, 9.107, 3.087], [0.241, 5.608, 5.087], [4.286, 6.567, 0.2], [9.683, 0.655, 9.404], [9.801, 10.072, 4.589], [1.388, 4.35, 8.413], [5.079, 2.229, 8.038], [2.681, 2.758, 6.189], [5.822, 10.58, 1.091], [4.033, 4.522, 3.948], [6.632, 4.594, 8.489], [6.326, 7.547, 9.199], [3.865, 3.599, 10.249], [1.779, 7.141, 1.74], [7.899, 8.693, 2.674], [3.091, 0.854, 4.219], [8.224, 1.697, 4.959], [8.993, 7.022, 9.831], [1.22, 4.534, 2.696], [8.426, 6.362, 4.218], [5.691, 2.008, 3.408], [10.332, 9.15, 0.689], [8.698, 5.922, 7.014], [7.808, 3.819, 2.772], [2.226, 2.179, 1.407], [5.987, 6.138, 2.752], [1.916, 7.069, 7.092]]}}, "run_times": ["melt and quench on the learned potential PET-MAD-S 1.6 (with VASP's single points, to correct its pressure), 6 runs (99 to 102 atoms): 6,532 to 6,983 s each on 4 vCPUs (AMD EPYC).", "r²SCAN+rVV10 relaxation in VASP, 6 runs (99 to 102 atoms): 187 to 717 s each on 16 vCPUs (AMD EPYC, Intel Xeon).", "r²SCAN response to a field in VASP, 3 runs (99 to 102 atoms): 764 to 1,174 s each on 16 vCPUs (AMD EPYC, Intel Xeon).", "r²SCAN response to a field in VASP (again, by damped steps, as the Born charges had missed their sum rule) (102 atoms): 1,306 s on 16 vCPUs (Intel Xeon).", "r²SCAN+rVV10 force constants in VASP, 3 runs (99 to 102 atoms): 406 to 900 s each on 16 vCPUs (AMD EPYC, Intel Xeon).", "r²SCAN+rVV10 elastic constants in VASP, 5 runs (99 to 102 atoms): 691 to 1,550 s each on 16 vCPUs (AMD EPYC, Intel Xeon).", "HSE06 levels in VASP, 3 runs (99 to 102 atoms): 106 to 259 s each on 16 vCPUs (AMD EPYC, Intel Xeon).", "r²SCAN optical spectrum in VASP, 3 runs (99 to 102 atoms): 341 to 477 s each on 16 vCPUs (AMD EPYC, Intel Xeon)."]}